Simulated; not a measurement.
{"formula": "Cs2TeI4Br2", "space_group": "I4/mmm", "property": "effective masses", "method": {"name": "r²SCAN+rVV10 without spin–orbit coupling or phonons, as the bare bands' conductivity masses, averaged over each edge's carriers at 300 K", "program": "The DFT code and BoltzTraP2 26.3.1", "known_error": "In our tests against HSE06 with spin–orbit coupling, r²SCAN's mean masses were 8% off for the electrons of 12 semiconductors and 13% off for the holes of nine, which were mostly too light."}, "notes": ["A carrier's mass is the harmonic mean over directions.", "The distance to the next band is the least at one k-point, among the states within 0.1 eV of the edge.", "Spin–orbit coupling on its heavy atoms can change the masses markedly.", "Coordinates of k are in the reciprocal axes of the conventional cell.", "The remaining notes are on the crystal's structure and ground state.", "The gap of a halide in r²SCAN+rVV10 is typically 25 to 35% too narrow, by our tests.", "With spin–orbit coupling a gap in r²SCAN+rVV10 is usually too narrow, so it needn't be nearer the real one than the gap without."], "values": {"electron_mass_mₑ": 0.33, "electron_masses_by_direction_mₑ": {"in the ab plane": 0.28, "along c": 0.5}, "electron_density_of_states_mass_mₑ": 0.84, "effective_density_of_conduction_states_at_300_K_per_cm3": 1.9e+19, "conduction_bottom_at": "zone-boundary point k = (0.5, 0, 0.5)", "distance_to_the_next_conduction_band_eV": 1.2, "hole_mass_mₑ": 1.1, "hole_masses_by_direction_mₑ": {"in the ab plane": 0.76, "along c": 32}, "hole_density_of_states_mass_mₑ": 3.1, "effective_density_of_valence_states_at_300_K_per_cm3": 1.4e+20, "valence_top_at": "zone-boundary point k = (0.5, 0.5, 0.5)", "distance_to_the_next_valence_band_eV": 0.24}, "structure": {"cell": {"a": 8.169, "c": 11.219}, "sites": [["Cs", "4d", 0, 0.5, 0.25], ["Te", "2a", 0, 0, 0], ["I", "8h", 0.2547, 0.2547, 0], ["Br", "4e", 0, 0, 0.2426]], "relaxed_in": "r²SCAN+rVV10", "starting_structure": "a calculated one from the Open Quantum Materials Database"}, "ground_state": {"method": "r²SCAN+rVV10", "program": "dft", "energy_above_hull_meV_per_atom": 8, "magnetic_order": "none"}, "notes_on_the_results": {"notes": ["The remaining notes are on the crystal's structure and ground state.", "The crystal's relaxation began in space group I4/m with 9 atoms in the primitive cell, and ended within 0.03 Å of the higher symmetry of space group I4/mmm."]}, "run_times": {"this_property": ["r²SCAN+rVV10 single point with band energies (9 atoms, 3×3×3 k-mesh, bands at 21 k-points): 9 s on 4 vCPUs (Intel Xeon).", "r²SCAN+rVV10 single point with band energies, 5 runs (9 atoms, 3×3×3 k-mesh): from 13 s (bands at 163 k-points) to 19 s (bands at 320 k-points) on 16 vCPUs (AMD EPYC), summing to 78 s.", "BoltzTraP2, band interpolation and Boltzmann transport (9 atoms, 4 bands, 657 irreducible k-points): 12 s on 4 vCPUs (Intel Xeon).", "Together these used 22 vCPU-minutes."]}}